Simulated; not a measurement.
{"formula": "Tm2Au", "space_group": "Pnma", "property": "optical response and colour of a metal", "method": {"name": "r²SCAN", "program": "our DFT code", "known_error": "In our tests on 21 metals, its reflectance near 633 nm missed the measured one by 4 percentage points in the median, but by 19 to 28 in copper, TiN and AuAl₂, and in an earlier test by 38 in VN."}, "notes": ["The spectrum is that of independent particles, without local fields or spin–orbit coupling. The free electrons' damping isn't calculated, but taken as 0.1 eV. The transitions between bands are smeared by 0.1 eV, and their lifetimes, which would smooth peaks and dips, are left out.", "A reflectance is a flat surface's at normal incidence, and the colour is that of its mirror reflection in daylight. They and ε are means over polarisations. The film is free-standing and has that mean ε, and the sunlight is AM1.5G. The sphere is far smaller than the wavelength, and a value for a range is a mean over photon energy.", "r²SCAN puts the filled d bands of Au too high, so any transitions from them begin too low, in a true metal by some tenths of an eV. The 4f electrons of Tm are held in the core, so every transition from or to them is missing.", "The lowest plasmon is taken as the first energy at which ε₁ rises through zero with an ε₂ under 2, or under 5 if that zero is sharp. The strongest peak of energy loss can lie far higher. Over 8 eV ε₁ often grazes zero, so the plasmon can be many eV wide, and another zero could have counted. Its energy hasn't been tested against measurement.", "The remaining notes are on the crystal's structure and ground state.", "Tm is calculated as trivalent, with its 4f electrons held in the core, so their moment and levels are left out. Its PAW file is pslibrary's, regenerated with an added f projector that was set by agreement with VASP.", "The ground state's values with spin–orbit coupling are our DFT code's without it, plus the changes that VASP finds in r²SCAN, since our DFT code can't add it with our PAW files that hold 4f electrons in the core."], "values": {"unscreened_plasma_energy_of_free_electrons_eV": 2.38, "least_unscreened_plasma_energy_over_polarisations_eV": 2.2, "polarisation_of_plasmon_and_onset": "along b", "lowest_plasmon_eV": 13.85, "interband_onset_eV": null, "reflectance_percent": {"450 nm": 46, "550 nm": 52, "633 nm": 54, "650 nm": 53}, "permittivity_at_633_nm": {"ε1": -0.39, "ε2": 20}, "interband_ε2": {"0.5 eV": 44, "0.75 eV": 29, "1 eV": 23, "1.25 eV": 26, "1.5 eV": 20, "2 eV": 19, "3 eV": 8.9, "5 eV": 5.8}, "plasmonic_quality_−ε1/ε2_at_633_nm": 0.02, "colour_CIELAB": {"L*": 77, "a*": -2, "b*": 6, "C*": 6}, "sunlight_absorbed_by_an_opaque_piece_percent": 48, "daylight_through_a_10_nm_film_percent": 27, "width_of_hyperbolic_range_eV": 0.0, "absorption_of_a_small_sphere_in_water_um2_per_um3": {"400 to 700 nm": 21, "700 to 1350 nm": 5.9}, "mean_interband_ε2_from_800_to_2500_nm": 27}, "structure": {"cell": {"a": 6.98, "b": 4.869, "c": 8.729}, "sites": [["Tm", "4c", 0.0129, 0.25, 0.1753], ["Tm", "4c", 0.1473, 0.25, 0.5811], ["Au", "4c", 0.243, 0.25, 0.9026]], "relaxed_in": "r²SCAN", "starting_structure": "a calculated one from the Materials Project"}, "ground_state": {"method": "r²SCAN", "program": "our DFT code", "energy_above_hull_meV_per_atom": 0, "magnetic_order_without_4f_moments": "none"}, "notes_on_the_results": {"notes": ["The free electrons' plasma energy is 2.38 eV (2.2 along a, 2.7 along b and 2.2 along c). The plasmon is given for light polarised along b, where the crystal conducts best. That polarisation's ε₁ first rises through zero at 1.06 eV, but with an ε₂ of 17 that is too damped to count as a plasmon. The lowest zero that is sharp, or has little loss, is the plasmon at 13.85 eV.", "Up to 8 eV, the mean ε₂ of the transitions between bands has a local peak of 6.4 at 6.5 eV. For light polarised along b, the ε₂ of the transitions between bands is already over 1 at 0.3 eV, the lowest energy that is looked at, so no onset is given. A clear window, in which it stays under 1 just above the plasmon, is looked for only where the plasmon lies under 5 eV.", "At 633 nm, by axis, ε is −1.8 + 21i along a, 1.3 + 16i along b and −0.70 + 22i along c. Depending on the polarisation, it reflects 56% along a, 49% along b and 56% along c, a contrast of 7 points.", "The absorption of a small sphere of it in water has no strong, clear peak between 0.5 and 5 eV, but rises to 62 μm² per μm³ by 5 eV. The sphere's plasmon needs ε₁ near −3.5 and a small ε₂.", "From 2.75 eV to 4.09 eV, ε₁ is negative for one polarisation and positive for another, and that is the widest of several such stretches. But to count as hyperbolic it has to be larger in size than ε₂ in both, and no such range is 0.05 eV wide. Within that stretch it comes nearest at 3.40 eV, where ε is −3.4 + 8.4i along a, 2.4 + 8.2i along b and 0.67 + 7.5i along c."]}, "run_times": {"this_property": ["Our DFT code, r²SCAN single point with independent-particle optics (12 atoms, 200 k-points, 123 empty bands): 40 min on 4 vCPUs (AMD EPYC)."]}}